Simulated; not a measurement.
{"material": "amorphous SiO₂/largely crystalline HfO₂ with an oxide layer of 50% B and 50% Ce", "family": "dipole layers between amorphous silica and largely crystalline hafnia", "design": {"dopant": "B", "codopant": "Ce", "share": 50}, "added_cations_1e14_per_cm2": {"B": 3.63, "Ce": 3.63}, "method": "Learned potentials made this structure. NEP89 quenched the two films, and PET-MAD relaxed them, and then, with every mass set to 25 u, melted the middle of the stack at 5000 K, held it at 3200 K for 4.5 ps, cooled it to 1400 K in 9 ps and then to 100 K, and relaxed it. r²SCAN at 500 eV (PAW, Γ point, dipole correction) then relaxed it for up to 12 steps, towards 0.12 eV/Å. Atoms tagged 0 stayed where the potentials put them, and those tagged 2 moved as one body. The undoped stacks' and crystalline oxides' values were calculated beforehand in the DFT code, with the same PAW files. A threshold shift is the vacuum step of a blank, which is the same stack with a layer of HfO₂, less this stack's.", "check_against_measurements": "This method missed its check: for six elements, differences between mean shifts were 0.32 V off, where 0.25 was allowed and predicting no change gives 0.44. That supports a large change's direction, and not its size. The other quantities are unchecked. No measured shift was compared for B. No measured shift was compared for Ce.", "limits": "There is no silicon channel, gate metal or fixed charge, and the layer was put at the interface by hand. The potentials have no explicit long-range electrostatics. PET-MAD's energies favour large dipoles more than r²SCAN's do, so it probably exaggerates differences between layers. The slab's free faces can set its gap. The melt's height is fixed by an assumed volume for each oxide, which the added thickness mostly repeats.", "note": "This is one small glass. Its step scatters from glass to glass by 0.6 to 1.2 V, depending on the layer, so only the mean of many is a prediction. A state's shares are as the DFT code divides it among the atoms, and another division would give other shares.", "zero_of_the_shifts": "The blank only adds HfO₂ to HfO₂, which should shift nothing, yet its vacuum step lies 0.26 ± 0.05 V from that of the stack with no layer, for an unknown cause. So the zero of these shifts is unsure by about that much, and those from the blank were mostly more negative than the measured ones.", "threshold_shift_of_all_cells_V": {"mean": -0.518, "standard_error": 0.064, "cells": 124, "mean_from_the_stack_with_no_layer": -0.257}, "left_out_of_the_mean_because": "the gap was under 0.2 eV", "r2SCAN": {"vacuum_step_hafnia_less_silica_eV": 1.311, "slab_gap_eV": 0.026, "highest_filled_state_shares": {"O": 0.94, "Si": 0.0, "Hf": 0.04, "Ce": 0.02, "B": 0.0}, "lowest_empty_state_shares": {"O": 0.03, "Si": 0.0, "Hf": 0.0, "Ce": 0.97, "B": 0.0}, "threshold_shift_V": -3.133, "largest_force_left_eV_per_angstrom": 0.072, "dopants": {"B": {"effective_coordination_number": 2.95, "oxygen_bond_angstrom": 1.374, "share_of_its_oxygens_on_Si": 0.09, "share_of_its_oxygens_on_Hf": 0.82}, "Ce": {"effective_coordination_number": 4.29, "oxygen_bond_angstrom": 2.186, "share_of_its_oxygens_on_Si": 0.19, "share_of_its_oxygens_on_Hf": 0.75}}, "Si_O_Si_bridges": 45, "oxygens_on_one_Si": 6, "O_O_bonds": 0}, "structure_from_the_learned_potentials": {"cell_angstrom": [10.5, 10.5, 29.0], "elements": "O O Si O O O O O O Si Si Si Si O O Si O Si O O O Si Si O O Si O O Si O O O O Si O Si Si O O Si O O O O O O O O Si O O O Si O O O O Si Si Si Si O Si Si O O O O O Si O O Hf O O Hf O Hf Hf O O O Hf Hf O O Hf O Hf O Hf O O O Hf O Hf O O O O O Hf O O O O O O O O O O O O O O O O Hf O O Hf Hf O O O Hf O O Hf Hf O O O Hf O O Hf Hf O Hf Hf Hf O O O O Ce O O O B B B O O O O O B Ce O Ce Ce O", "tags": "1100100101001000111011101110101010011110011010010110010101100001001110102121212121212111222222121111122122221112111121111112112222112222122121221111111111111111111111", "positions_angstrom": [[0.671, 2.894, 12.415], [4.366, 8.476, 9.91], [0.344, 5.976, 6.239], [9.718, 9.804, 5.428], [5.107, 2.145, 10.834], [4.152, 6.838, 7.926], [7.251, 0.693, 5.312], [4.815, 2.464, 15.994], [0.529, 8.757, 7.546], [7.067, 10.098, 11.373], [0.458, 9.596, 8.919], [3.5, 6.407, 6.499], [4.339, 5.54, 12.036], [6.832, 5.11, 6.789], [0.654, 3.058, 7.971], [5.507, 4.121, 6.658], [6.995, 10.279, 9.781], [9.572, 8.57, 11.303], [8.309, 5.796, 9.18], [6.113, 8.684, 7.932], [1.916, 2.606, 10.126], [5.704, 3.442, 9.867], [9.696, 5.959, 10.019], [4.323, 5.068, 6.042], [9.22, 10.025, 15.341], [1.798, 9.564, 11.535], [2.772, 5.774, 11.53], [5.189, 3.599, 8.166], [0.603, 2.071, 9.259], [5.562, 2.706, 5.786], [0.598, 6.325, 9.264], [8.28, 10.356, 7.515], [7.527, 0.959, 12.053], [6.818, 10.139, 8.199], [4.544, 0.043, 5.396], [2.005, 2.242, 11.789], [4.788, 2.152, 12.468], [5.655, 9.552, 11.91], [9.661, 9.193, 9.793], [5.759, 1.071, 5.949], [3.595, 9.379, 7.546], [5.059, 7.008, 11.947], [7.241, 3.475, 9.895], [9.48, 6.137, 7.169], [7.141, 2.93, 19.086], [8.721, 3.647, 7.52], [3.735, 7.748, 5.537], [1.711, 9.304, 9.925], [0.486, 8.895, 5.912], [9.873, 2.088, 10.305], [0.38, 9.042, 12.154], [1.92, 6.02, 6.717], [4.563, 8.34, 8.35], [10.201, 4.581, 10.72], [1.916, 9.595, 5.468], [4.798, 4.687, 10.635], [0.292, 7.362, 5.343], [4.547, 8.457, 11.521], [9.859, 3.221, 11.495], [8.717, 0.44, 6.044], [3.476, 9.358, 5.918], [0.119, 4.393, 5.76], [10.071, 3.192, 6.755], [7.644, 2.183, 13.064], [9.642, 1.796, 6.042], [0.574, 0.648, 8.542], [3.088, 8.815, 12.132], [1.938, 0.642, 11.825], [4.57, 5.059, 13.539], [8.234, 5.179, 7.656], [8.181, 9.057, 11.924], [5.866, 0.78, 7.545], [6.538, 5.93, 22.161], [8.437, 1.641, 14.431], [4.789, 7.044, 21.87], [6.588, 7.108, 18.472], [6.537, 4.557, 23.633], [1.14, 4.439, 19.577], [1.291, 3.267, 23.261], [1.737, 2.672, 18.75], [3.04, 4.558, 23.632], [6.321, 0.819, 19.904], [8.29, 8.517, 23.257], [9.987, 7.003, 18.098], [1.292, 9.772, 21.675], [4.882, 2.485, 18.929], [8.219, 4.564, 19.612], [2.985, 0.284, 20.01], [3.038, 5.93, 22.159], [3.039, 9.807, 23.633], [10.039, 0.684, 22.157], [10.039, 4.56, 23.634], [3.039, 2.117, 23.688], [6.539, 7.367, 23.686], [8.376, 9.696, 19.463], [1.291, 4.521, 21.677], [2.932, 6.571, 18.098], [6.699, 5.839, 20.074], [6.575, 6.87, 16.042], [8.288, 5.819, 18.054], [6.574, 8.694, 19.843], [8.287, 4.522, 21.678], [8.29, 3.266, 23.261], [1.024, 5.594, 17.933], [10.039, 2.118, 23.685], [3.038, 7.366, 23.684], [4.789, 1.795, 21.871], [10.039, 7.37, 23.685], [9.836, 3.302, 19.408], [3.38, 7.1, 15.958], [3.326, 8.327, 19.29], [8.288, 9.771, 21.673], [2.293, 1.727, 15.818], [10.053, 8.464, 19.581], [2.491, 9.284, 15.347], [1.397, 8.109, 17.828], [8.289, 7.046, 21.87], [5.649, 8.865, 17.6], [10.01, 5.741, 20.046], [3.4, 2.465, 17.604], [10.087, 7.6, 16.156], [2.761, 5.65, 19.911], [0.628, 9.221, 16.172], [6.539, 0.681, 22.161], [8.608, 3.319, 12.463], [0.344, 0.988, 14.663], [10.038, 9.81, 23.627], [1.29, 8.517, 23.257], [4.789, 9.768, 21.676], [1.291, 1.798, 21.87], [4.173, 0.453, 15.384], [1.472, 9.482, 19.495], [4.79, 4.519, 21.675], [6.54, 2.117, 23.687], [6.54, 9.808, 23.632], [4.79, 8.514, 23.26], [10.151, 0.453, 20.049], [8.289, 1.798, 21.87], [3.039, 0.681, 22.162], [10.269, 1.664, 18.377], [1.289, 7.047, 21.869], [4.732, 9.796, 19.25], [10.038, 5.932, 22.162], [4.79, 3.266, 23.259], [6.909, 4.089, 16.166], [6.254, 0.367, 15.672], [3.99, 0.396, 17.49], [0.86, 10.498, 17.753], [2.36, 5.17, 9.623], [3.36, 4.456, 17.042], [8.23, 8.397, 17.857], [6.145, 2.768, 13.24], [9.468, 0.726, 14.792], [3.541, 8.33, 15.429], [0.939, 1.796, 15.665], [9.461, 6.977, 11.239], [8.477, 0.73, 18.011], [3.308, 2.926, 12.414], [4.708, 8.914, 14.991], [4.915, 6.179, 17.952], [6.085, 2.111, 19.4], [6.985, 8.825, 15.859], [4.406, 0.915, 13.42], [6.965, 2.206, 16.613], [4.957, 5.165, 15.788], [0.055, 2.406, 16.495]]}, "structure_after_r2SCAN": {"cell_angstrom": [10.5, 10.5, 29.0], "elements": "O O Si O O O O O O Si Si Si Si O O Si O Si O O O Si Si O O Si O O Si O O O O Si O Si Si O O Si O O O O O O O O Si O O O Si O O O O Si Si Si Si O Si Si O O O O O Si O O Hf O O Hf O Hf Hf O O O Hf Hf O O Hf O Hf O Hf O O O Hf O Hf O O O O O Hf O O O O O O O O O O O O O O O O Hf O O Hf Hf O O O Hf O O Hf Hf O O O Hf O O Hf Hf O Hf Hf Hf O O O O Ce O O O B B B O O O O O B Ce O Ce Ce O", "tags": "1100100101001000111011101110101010011110011010010110010101100001001110102121212121212111222222121111122122221112111121111112112222112222122121221111111111111111111111", "positions_angstrom": [[0.481, 2.891, 12.382], [4.378, 8.569, 9.894], [0.344, 5.976, 6.239], [9.718, 9.804, 5.428], [4.926, 2.229, 10.692], [4.152, 6.838, 7.926], [7.251, 0.693, 5.312], [4.323, 2.469, 15.673], [0.529, 8.757, 7.546], [7.055, 10.161, 11.364], [0.458, 9.596, 8.919], [3.5, 6.407, 6.499], [4.244, 5.64, 11.885], [6.832, 5.11, 6.789], [0.654, 3.058, 7.971], [5.507, 4.121, 6.658], [6.983, 10.269, 9.771], [9.545, 8.585, 11.304], [8.252, 5.828, 9.154], [6.113, 8.684, 7.932], [1.784, 2.618, 10.132], [5.612, 3.506, 9.827], [9.611, 5.993, 10.027], [4.323, 5.068, 6.042], [8.709, 10.01, 15.09], [1.76, 9.558, 11.52], [2.679, 5.957, 11.395], [5.189, 3.599, 8.166], [0.504, 2.067, 9.253], [5.562, 2.706, 5.786], [0.522, 6.353, 9.271], [8.28, 10.356, 7.515], [7.414, 1.102, 11.907], [6.818, 10.139, 8.199], [4.544, 0.043, 5.396], [1.824, 2.24, 11.791], [4.583, 2.211, 12.319], [5.686, 9.56, 11.944], [9.658, 9.191, 9.787], [5.759, 1.071, 5.949], [3.595, 9.379, 7.546], [5.05, 7.05, 11.851], [7.139, 3.598, 9.982], [9.48, 6.137, 7.169], [6.567, 2.961, 18.796], [8.721, 3.647, 7.52], [3.735, 7.748, 5.537], [1.708, 9.295, 9.909], [0.486, 8.895, 5.912], [9.726, 2.127, 10.234], [0.386, 8.945, 12.142], [1.92, 6.02, 6.717], [4.563, 8.34, 8.35], [10.137, 4.597, 10.677], [1.916, 9.595, 5.468], [4.633, 4.769, 10.486], [0.292, 7.362, 5.343], [4.545, 8.524, 11.502], [9.689, 3.249, 11.448], [8.717, 0.44, 6.044], [3.476, 9.358, 5.918], [0.119, 4.393, 5.76], [10.071, 3.192, 6.755], [7.42, 2.307, 12.952], [9.642, 1.796, 6.042], [0.574, 0.648, 8.542], [3.083, 8.87, 12.091], [1.737, 0.646, 11.793], [4.388, 5.062, 13.331], [8.234, 5.179, 7.656], [8.221, 9.203, 11.946], [5.866, 0.78, 7.545], [5.971, 5.956, 21.758], [8.061, 1.702, 14.335], [4.222, 7.07, 21.467], [6.062, 7.123, 18.093], [5.97, 4.583, 23.23], [0.57, 4.465, 19.186], [0.724, 3.293, 22.858], [1.2, 2.675, 18.414], [2.473, 4.584, 23.229], [5.736, 0.844, 19.505], [7.722, 8.543, 22.854], [9.448, 7.012, 17.685], [0.725, 9.798, 21.271], [4.311, 2.541, 18.569], [7.671, 4.596, 19.224], [2.431, 0.302, 19.6], [2.471, 5.956, 21.755], [2.471, 9.833, 23.23], [9.472, 0.71, 21.754], [9.472, 4.586, 23.231], [2.472, 2.143, 23.285], [5.972, 7.392, 23.283], [7.862, 9.728, 19.072], [0.723, 4.547, 21.274], [2.378, 6.562, 17.711], [6.144, 5.864, 19.677], [6.076, 6.824, 15.756], [7.752, 5.863, 17.674], [6.041, 8.729, 19.445], [7.72, 4.548, 21.275], [7.722, 3.292, 22.858], [0.474, 5.599, 17.53], [9.472, 2.144, 23.282], [2.471, 7.392, 23.28], [4.222, 1.821, 21.467], [9.472, 7.395, 23.282], [9.266, 3.358, 18.871], [2.884, 7.07, 15.578], [2.787, 8.339, 18.9], [7.72, 9.797, 21.27], [1.878, 1.693, 15.391], [9.517, 8.489, 19.165], [2.046, 9.274, 14.974], [0.878, 8.107, 17.436], [7.721, 7.072, 21.466], [5.122, 8.876, 17.229], [9.456, 5.764, 19.649], [2.843, 2.486, 17.252], [9.587, 7.597, 15.743], [2.194, 5.673, 19.514], [0.162, 9.198, 15.792], [5.972, 0.707, 21.757], [8.448, 3.424, 12.418], [-0.094, 0.844, 14.357], [9.471, 9.836, 23.224], [0.723, 8.543, 22.854], [4.222, 9.794, 21.273], [0.723, 1.824, 21.467], [3.718, 0.407, 15.08], [0.949, 9.474, 19.116], [4.223, 4.545, 21.272], [5.973, 2.142, 23.283], [5.972, 9.834, 23.229], [4.222, 8.54, 22.856], [9.603, 0.485, 19.643], [7.722, 1.823, 21.466], [2.472, 0.707, 21.758], [9.789, 1.678, 17.983], [0.722, 7.072, 21.465], [4.188, 9.796, 18.889], [9.471, 5.958, 21.758], [4.223, 3.292, 22.856], [6.475, 4.04, 15.936], [5.79, 0.338, 15.314], [3.54, 0.414, 17.131], [0.368, 10.494, 17.361], [2.197, 5.104, 9.645], [2.808, 4.455, 16.74], [7.697, 8.435, 17.462], [5.909, 2.84, 13.089], [9.022, 0.702, 14.587], [3.075, 8.295, 15.062], [0.52, 1.73, 15.286], [9.328, 6.999, 11.239], [7.956, 0.774, 17.632], [3.117, 3.011, 12.309], [4.257, 8.864, 14.637], [4.382, 6.186, 17.609], [5.499, 2.152, 19.064], [6.522, 8.794, 15.487], [4.154, 0.908, 13.119], [6.413, 2.136, 16.382], [4.547, 5.131, 15.578], [-0.341, 2.378, 16.095]]}, "run_times": ["melt and quench of 2 cells with the learned potential PET-MAD, 64 runs (166 atoms): 3,548 to 6,232 s each on 4 vCPUs (AMD EPYC, Intel Xeon).", "r²SCAN relaxation, 127 runs (166 atoms): 503 to 9,206 s each on 16 vCPUs (AMD EPYC, Intel Xeon).", "HSE06 single point, 4 runs (166 atoms): 653 to 1,732 s each on 16 vCPUs (AMD EPYC, Intel Xeon)."]}